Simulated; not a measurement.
{"molecule": "Al(CF3)", "what": "The cross section and rate for the ionisation of (trifluoromethyl)aluminium by electrons, with its polarisability, in the gas", "formula": "CAlF3", "ligands": {"CF3": "trifluoromethyl"}, "about": "Each species is calculated as one molecule in vacuum, in its lowest form found. Molecules are chosen to fill series, and some have never been made.", "series": ["The ions of M(CF3), in the gas", "The ions of AlX, in the gas", "The ions of AlHₙ(CF3), in the gas", "The ions of AlMeₙ(CF3), in the gas", "The ions of Al(CF3)ₙ, in the gas", "The ions of Al(CF3)Clₙ, in the gas"], "method": {"structure": "The lowest form found of the neutral, a singlet, from starts that the learned potential OrbMol-v2 proposed. It was relaxed in ωB97X-D3(BJ), in PySCF.", "cross_section": "The binary-encounter-Bethe (BEB) model of Kim and Rudd (Phys. Rev. A 50, 3954), a formula with no fitted constant, on the binding and kinetic energies of Hartree–Fock orbitals from PySCF 2.15.1. Those are in def2-TZVP. The level with the largest share (94%) of the orbital that ωB97X-D3(BJ)'s ion lacks is moved to ωB97M-V's vertical ionisation energy, as is any that lies above that, and the others keep Hartree–Fock's energies, which are often too deep. The rates depend strongly on those levels, so they're rougher than the peak. It's the total over all the ions that a collision gives, but leaves out excitation followed by autoionisation. Orbitals of like energies are listed together. Atoms beyond Ne have that basis uncontracted, and SBKJC core potentials, after Huo and Kim (Chem. Phys. Lett. 319, 576). Ionisation from those cores is left out.", "on_G₀W₀'s_levels": "The same sum, on ωB97X-D3(BJ)'s orbitals in that basis, with their binding energies from PySCF's G₀W₀ (density-fitted, by analytic continuation), and with no level moved. Each estimates a band of the photoelectron spectrum, without spin–orbit coupling, though beyond about 20 eV a real band often breaks up into satellites. Levels that DFT puts deeper than 40 eV only keep DFT's energies, and are marked so. A level's make-up is Löwdin's, in the free atoms' orbitals.", "dipole_and_polarisability": "ωB97M-V without its VV10 term, in PySCF, with all electrons in x2c-TZVPPall and diffuse functions. The polarisability is the electronic part alone, from the dipole in small static fields."}, "checks_against_measurements": ["On 13 measured peak cross sections of main-group molecules (etchants, CO2 and halides of Si, Ga, Ge and Sn), BEB on Hartree–Fock's levels is off by a mean of 1.54 Å² (20.6%), and it misses the limits that were set beforehand (20% in values, 50% in their differences, and 85% of those with the right sign). Its mean signed error is -9.8%, and its largest is 3.71 Å². Its differences between related molecules are 38% off, and 10 of the 11 that are clearly not zero have the right sign. On those 13, BEB on G₀W₀'s levels is off by 22.7%, and misses the limits too. On 7 more (alcohols, oxides of nitrogen and C2H2), which are too few to judge, the two are off by 12.5% and 20.6%, or 16.1% and 19.5% with a rough value for SiMe4.", "The rates, and the cross sections away from the peak, aren't checked.", "On 240 measured photoelectron bands up to 20 eV, of 50 small closed-shell molecules with no metal (matched in order), G₀W₀ is off by a mean of 0.24 eV (1.6%) and at most 1.0 eV, which passes the limit of 3% that was set beforehand. On 58 measured first bands of closed shells, many with heavy atoms, G₀W₀ is off by a mean of 0.15 eV (1.3%) and at most 0.5 eV, which passes the limit of 3% that was set beforehand. Radicals' aren't checked.", "On 16 measured polarisabilities (of hydrides, halides, three metallocenes and OsO4), ωB97M-V is off by a mean of 0.31 Å³ (3.6%), which passes the limit of 6% that was set beforehand, as do its trends. It had no case like this one, so this counts as unchecked."], "vertical_ionisation_energy_eV": {"ωB97M-V": 9.0, "PBE0-D3(BJ)": 8.86, "r²SCAN-D4": 8.68, "B2GP-PLYP-D3(BJ)": 8.97, "CCSD(T)": 9.15}, "Hartree–Fock_orbitals_[binding_eV,kinetic_eV,electrons]": [[9.0, 18.7, 2, "moved to the ionisation energy"], [13.9, 48.6, 2], [17.0, 93.9, 2], [17.4, 90.6, 4], [18.6, 84.5, 4], [21.3, 62.3, 2], [21.4, 75.3, 4], [25.5, 77.5, 2], [43.6, 105.6, 4], [46.0, 92.2, 2], [311.4, 436.5, 2], [716.0, 1013.4, 6]], "BEB_cross_section_Å²": {"10 eV": 0.231, "12 eV": 0.691, "15 eV": 1.31, "20 eV": 2.36, "30 eV": 4.45, "50 eV": 6.44, "70 eV": 7.12, "100 eV": 7.26, "200 eV": 6.25, "500 eV": 3.97, "1000 eV": 2.49}, "its_peak": {"eV": 91, "Å²": 7.27}, "BEB_rate_coefficient_for_Maxwellian_electrons_m³_per_s": {"kT = 2 eV": {"value": 3.1e-16, "with_the_methods'_highest_and_lowest_ionisation_energies": [2.8e-16, 3.8e-16]}, "kT = 3 eV": {"value": 1.9e-15, "with_the_methods'_highest_and_lowest_ionisation_energies": [1.8e-15, 2.2e-15]}, "kT = 5 eV": {"value": 1e-14, "with_the_methods'_highest_and_lowest_ionisation_energies": [9.6e-15, 1.1e-14]}, "kT = 10 eV": {"value": 4.7e-14, "with_the_methods'_highest_and_lowest_ionisation_energies": [4.6e-14, 5e-14]}}, "on_G₀W₀'s_levels": {"G₀W₀_levels_[binding_eV,kinetic_eV,electrons,make-up]": [[9.2, 27.7, 2, "44% Al 3s, 25% Al 3p"], [12.9, 47.1, 2, "41% Al 3s, 40% F 2p"], [14.7, 95.9, 2, "100% F 2p"], [15.2, 91.4, 4, "98% F 2p"], [16.2, 84.9, 4, "99% F 2p"], [18.7, 55.8, 2, "57% F 2p, 31% C 2p"], [19.3, 76.9, 4, "76% F 2p"], [22.7, 81.3, 2, "57% F 2p, 21% C 2s"], [37.3, 106.2, 4, "84% F 2s"], [39.7, 90.6, 2, "70% F 2s"], [284.9, 435.9, 2, "100% C 1s", "DFT's"], [674.2, 1012.8, 6, "100% F 1s", "DFT's"]], "BEB_cross_section_Å²": {"10 eV": 0.15, "12 eV": 0.514, "15 eV": 1.11, "20 eV": 2.51, "30 eV": 4.97, "50 eV": 7.27, "70 eV": 8.05, "100 eV": 8.21, "200 eV": 7.07, "500 eV": 4.47, "1000 eV": 2.8}, "its_peak": {"eV": 92, "Å²": 8.23}, "BEB_rate_coefficient_for_Maxwellian_electrons_m³_per_s": {"kT = 2 eV": 2.4e-16, "kT = 3 eV": 1.7e-15, "kT = 5 eV": 1e-14, "kT = 10 eV": 5.1e-14}, "agreement": "Its first level, at 9.16 eV, is 2% above ωB97M-V's vertical ionisation energy. Its peak is 13% above that on Hartree–Fock's levels, and its rate at kT = 3 eV is 12% below theirs."}, "in_ωB97M-V": {"dipole_moment_D": 2.85, "mean_polarisability_Å³": 8.2}, "atoms_in_ωB97X-D3(BJ)_Å": "Al 0.000 0.000 0.000; F -1.740 2.089 -1.042; C -0.866 1.906 -0.008; F 0.057 2.906 -0.121; F -1.573 2.180 1.128", "run_times": ["ωB97X-D3(BJ) relaxations of a neutral species, with its vibrations, and its single points in four functionals and with spin–orbit coupling, and its ions at that structure, its Hartree–Fock orbitals and its dipole in small fields, in PySCF (5 atoms): 223 s on 4 vCPUs (AMD EPYC).", "ωB97X-D3(BJ) single points of a neutral and its cation, with the neutral's Hartree–Fock orbitals and G0W0 levels, in PySCF (5 atoms): 42 s on 4 vCPUs (Intel Xeon)."]}